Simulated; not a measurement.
{"formula": "TlSmW2O8", "space_group": "C2/c", "property": "band gap", "method": {"name": "HSE06, without phonons or spin–orbit coupling, but for the values that name the coupling", "program": "our DFT code"}, "notes": ["HSE06's band edges were sought on its k-mesh, at points where the ground state's bands lie at or near their edges, and where its own levels pointed to a narrower gap. So a place that symmetry doesn't fix is usually taken from those bands, and is only rough.", "Real 4f levels can lie within the gap, and absorb light below it.", "Coordinates of k are in the reciprocal axes of the conventional cell.", "The remaining notes are on the crystal's structure and ground state.", "Sm is calculated as trivalent, with its 4f electrons held in the core, so their moment and levels are left out. Its PAW file is pslibrary's, regenerated with an added f projector that was set by agreement with VASP.", "Sm's empty 4f level may really lie below the conduction band, and narrow the gap.", "The ground state's values with spin–orbit coupling are our DFT code's without it, plus the changes that VASP finds in r²SCAN, since our DFT code can't add it with our PAW files that hold 4f electrons in the core."], "structure": {"cell": {"a": 10.77, "b": 10.604, "c": 7.599, "beta": 130.62}, "sites": [["Tl", "4e", 0, 0.2055, 0.25], ["Sm", "4e", 0, 0.7728, 0.25], ["W", "8f", 0.1944, 0.4991, 0.7334], ["O", "8f", 0.0252, 0.3941, 0.9744], ["O", "8f", 0.1299, 0.0775, 0.6901], ["O", "8f", 0.1885, 0.4285, 0.4402], ["O", "8f", 0.2313, 0.1567, 0.1324]], "relaxed_in": "r²SCAN", "starting_structure": "a measured one from the Crystallography Open Database"}, "values": {"band_gap_eV": 4.42, "gap_type": "indirect", "valence_top_at": "zone-boundary point k = (0, 1, 0)", "conduction_bottom_at": "near k = (0.92, 0, −0.73)", "least_direct_gap_eV": 4.53, "least_direct_gap_at": "near k = (0.04, 1, −0.17)", "band_gap_with_spin_orbit_eV": 4.36, "least_direct_gap_with_spin_orbit_eV": 4.46}, "ground_state": {"method": "r²SCAN", "program": "our DFT code", "energy_above_hull_meV_per_atom": 0, "band_gap_eV": 3.71, "band_gap_with_spin_orbit_eV": 3.65, "magnetic_order_without_4f_moments": "none"}, "notes_on_the_results": {"notes": ["At their nearest, the two edges' k-points lie 0.25 Å⁻¹ apart.", "The gap with spin–orbit coupling is HSE06's, less the 0.06 eV that the coupling takes from the gap in VASP's r²SCAN on this structure. That is only an estimate. The least direct gap with it is estimated in the same way. The coupling can't be added in our DFT code, since our PAW files with 4f electrons in the core are only scalar-relativistic."], "on_the_method": {"known_error": "In our tests on 35 oxides of early transition metals to which it gave over 4 eV, HSE06's gap was always wider than the measured one, mostly an edge of absorption, by 1.0 eV on average."}}, "run_times": {"this_property": ["Our DFT code, HSE06 single point with band energies (24 atoms, 16 k-points, bands at 4 k-points): 1.9 min on 16 vCPUs (AMD EPYC)."]}}